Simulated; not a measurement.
{"formula": "AgGa4Se7", "space_group": "Pmn2_1", "property": "electric field gradients and quadrupole couplings", "method": {"name": "r²SCAN+rVV10", "program": "dft", "known_error": "In our tests on 74 crystals, none a known magnet or with a U, 83 quadrupole couplings lay typically 10% from the measured ones, but small ones can be far off, and in four salts with nearly degenerate d orbitals Fe's Mössbauer splittings were mostly 1.6 to 3 times too large."}, "notes": ["The gradients are for atoms at rest. Vzz is the tensor's principal value of largest size. A coupling is the size of eQVzz/h, for the isotope's tabulated quadrupole moment Q (Stone, IAEA, INDC(NDS)-0833, 2021). A site's number counts its element's sites in the structure's order.", "The gradients are those of the magnetic state, whose order, uneven filling of the orbitals or slight distortion can give a site a gradient or an asymmetry that the structure's symmetry forbids. Where it makes a site's atoms differ, the largest is given. An NQR line leaves out the hyperfine field of that order, which would split it.", "The remaining notes are on the crystal's structure and ground state.", "r²SCAN+rVV10 can give a metal moments that are too large, or that the real one lacks, and can choose the wrong order."], "caution": "Some of these results are doubtful; see the notes after them.", "structure": {"cell": {"a": 14.629, "b": 6.846, "c": 6.384}, "sites": [["Ag", "2a", 0, 0.2268, 0], ["Ga", "4b", 0.1267, 0.3297, 0.4573], ["Ga", "4b", 0.2357, 0.8234, 0.4421], ["Se", "2a", 0, 0.1179, 0.3835], ["Se", "4b", 0.1054, 0.6492, 0.305], ["Se", "4b", 0.1417, 0.3791, 0.8281], ["Se", "4b", 0.2361, 0.8429, 0.8291]], "relaxed_in": "r²SCAN+rVV10", "starting_structure": "a calculated one from the Alexandria database"}, "values": {"sites": {"Ag": {"Vzz_1e21_V_per_m2": 15.3, "asymmetry": 0.31}, "Ga1": {"Vzz_1e21_V_per_m2": 3.14, "asymmetry": 0.28, "Vzz_axis": "towards a neighbouring Se", "isotope": "69Ga", "quadrupole_coupling_size_MHz": 13.0, "highest_NQR_line_MHz": 6.57}, "Ga2": {"Vzz_1e21_V_per_m2": 3.31, "asymmetry": 0.29, "Vzz_axis": "at 88° to its shortest bond (to Se)", "isotope": "69Ga", "quadrupole_coupling_size_MHz": 13.7, "highest_NQR_line_MHz": 6.93}, "Se1": {"Vzz_1e21_V_per_m2": -14.0, "asymmetry": 0.89}, "Se2": {"Vzz_1e21_V_per_m2": -20.2, "asymmetry": 0.47}, "Se3": {"Vzz_1e21_V_per_m2": -18.8, "asymmetry": 0.6}, "Se4": {"Vzz_1e21_V_per_m2": -18.6, "asymmetry": 0.23}}}, "ground_state": {"method": "r²SCAN+rVV10", "program": "dft", "energy_above_hull_meV_per_atom": 101, "magnetic_order": "ferromagnetic", "kind_of_order_is_decided_in_this_method": false}, "notes_on_the_results": {"notes": ["By Löwdin's projections, Ga1's p orbital along the axis of Vzz holds 0.56 electrons, and the two across it 0.59 each on average; Ga2's p orbital along the axis of Vzz holds 0.55 electrons, and the two across it 0.59 each on average. These counts move charge from anions to cations, so they compare only between sites with like neighbours, and to about 0.03 electron. In our tests an imbalance of under 0.2 electron followed the gradient poorly.", "At Ag, Se1, Se2, Se3 and Se4, a coarser mesh of k-points may change the gradient by up to a quarter, or by 0.04 × 10²¹ V/m² where it is small.", "Where the asymmetry is near 1, Vzz's sign and axis say little.", "The remaining notes are on the crystal's structure and ground state.", "The magnetic order is undecided, since the lowest states are too close to rank with confidence.", "The ground state's bands, in r²SCAN+rVV10, touch or overlap only slightly, and that functional can close a real gap."]}, "run_times": {"this_property": ["r²SCAN+rVV10 single point with electric field gradients, 2 runs (24 atoms, spin-polarised): 6.1 min (294 k-points) and 7.6 min (144 k-points) on 16 vCPUs (Intel Xeon).", "r²SCAN+rVV10 single point (24 atoms, 144 k-points, spin-polarised): 7.7 min on 16 vCPUs (Intel Xeon).", "Together these used 5.7 vCPU-hours."]}}